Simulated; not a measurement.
{"formula": "YCo2Ga", "space_group": "R-3m", "property": "Bader charges", "method": {"name": "r²SCAN, with Bader's analysis of the density", "program": "our DFT code", "known_error": "In our tests on over 100 crystals, our DFT code's and VASP's mean charges of an element differed by 0.01 e in the median, and by about 0.3 e at most, in perchlorates, where our DFT code's match a calculation with all the electrons."}, "notes": ["A Bader charge is not an oxidation state: in a salt it's usually smaller, and in an alloy it also counts how the atoms share the space.", "Our own script averages the atoms' charges, and gives any maximum of the density on a bond between two like atoms of a non-metal or metalloid to those atoms.", "Electrons between the atoms, as in an electride, count as an atom's unless the density has a maximum there.", "The remaining notes are on the crystal's structure and ground state.", "r²SCAN puts the magnetic metals Cr, Fe and Co too low in energy beside many of their compounds, so one that has been made can seem unstable, most of all where that element is among its competing phases.", "r²SCAN can give a metal moments that are too large, or that the real one lacks, and can choose the wrong order."], "caution": "The crystal's structure or ground state is in some doubt; see the notes after the results.", "structure": {"cell": {"a": 4.138, "c": 14.578}, "sites": [["Y", "3a", 0, 0, 0], ["Co", "6c", 0, 0, 0.1833], ["Ga", "3b", 0, 0, 0.5]], "relaxed_in": "r²SCAN", "starting_structure": "a calculated one from the Alexandria database"}, "values": {"mean_charges_e": {"Y": 1.65, "Co": -0.63, "Ga": -0.39}, "mean_basin_volumes_Å3": {"Y": 17.8, "Co": 17.5, "Ga": 19.3}}, "ground_state": {"method": "r²SCAN", "program": "our DFT code", "energy_above_hull_meV_per_atom": 147, "magnetic_order": "ferromagnetic", "kind_of_order_is_decided_in_this_method": false}, "notes_on_the_results": {"notes": ["The remaining notes are on the crystal's structure and ground state.", "Another structure of this formula, one built by analogy in space group Pmma, lies 109 meV per atom below the crystal.", "The magnetic order is undecided, since the lowest states are too close to rank with confidence."]}, "run_times": {"this_property": ["Our DFT code, r²SCAN single point with Bader charges (4 atoms, 4,000 k-points, spin-polarised): 18 s on 16 vCPUs (AMD EPYC)."]}}